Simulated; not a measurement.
{"formula": "SrCa2O3", "space_group": "P-3m1", "property": "point defect", "of": {"defect": "interstitial Sr"}, "method": {"name": "HSE06 supercell at one k-point, with the atoms held where r²SCAN left them after a search in PBEsol, and corrected for its size", "program": "VASP 6.6.1, with our DFT code for the band gap and the permittivities, and pydefect 0.10.1 for the correction"}, "notes": ["Charges from +2 to −2 were calculated, in a supercell of 54 atoms whose images lie 10.4 Å apart. There, at one mean-value k-point, away from Γ, VASP relaxed twelve defect structures with PBEsol, and then, with r²SCAN, the best at each charge that the defect held. A relaxation stops, often at its first step in the second functional, once it is predicted to gain under 4 meV more in the first or 8 meV in the second, and that gain is counted. One that runs out of steps may have up to 50 meV left. The size correction (after Kumagai and Oba) uses a static permittivity of 15.2 to 15.3 by axis.", "The remaining notes are on the crystal's structure and ground state.", "The gap in r²SCAN is typically 20 to 30% too narrow, by our tests."], "caution": "Some of these results are doubtful; see the notes after them.", "values": {"host_band_gap_eV": 5.0, "stable_charges": [2, 1, 0], "transition_levels": [{"charges": "+2/+1", "above_valence_band_eV": 4.87, "below_conduction_band_eV": 0.13, "kind": "shallow donor"}, {"charges": "+1/0", "above_valence_band_eV": 4.97, "below_conduction_band_eV": 0.03, "kind": "shallow donor"}]}, "structure": {"cell": {"a": 3.474, "c": 8.536}, "sites": [["Sr", "1a", 0, 0, 0], ["Ca", "2d", "1/3", "2/3", 0.3401], ["O", "1b", 0, 0, 0.5], ["O", "2d", "1/3", "2/3", 0.8198]], "relaxed_in": "r²SCAN", "starting_structure": "a calculated one from the Open Quantum Materials Database"}, "ground_state": {"method": "r²SCAN", "program": "our DFT code", "energy_above_hull_meV_per_atom": 25, "magnetic_order": "none"}, "notes_on_the_results": {"notes": ["VASP then ran HSE06 on five of the defect's structures and on the perfect cell, with the atoms held. Those are the states that were stable in r²SCAN or might become so, and the hybrid hasn't tested any other charge. The valence-band top is the perfect cell's highest level, moved by r²SCAN's step from its k-point to the true top, and the gap of 5.0 eV is HSE06's by our DFT code.", "As the Fermi level rises through the gap, the defect's charge goes from +2 to +1, then 0. (+2/+1) is shallow: no deeper state of its electron was found, and a hydrogen-like model with a calculated band mass of 0.55 free-electron masses binds it by roughly 0.13 eV. (+1/0) is shallow: no deeper state of its electron was found, and a hydrogen-like model with a calculated band mass of 0.55 free-electron masses binds it by roughly 0.032 eV. No negative state was found to be stable in the gap (though the crossing (+2/−1) lies only 0.02 eV inside the conduction band).", "Counting from the valence-band top, the study from r²SCAN's energies, in the same gap, has (+2/+1) shallow, about 0.13 eV from the conduction-band bottom by a hydrogen-like model; (+1/0) shallow, about 0.032 eV from the conduction-band bottom by a hydrogen-like model.", "At a charge of +2, it has 6 O at 2.33 to 2.75 Å and 1 Ca at 2.56 Å, and one Ca atom has moved 2.1 Å away from it.", "These further numbers aren't settled. Another state at a charge of +1 isn't counted, since some of the charge is in a band. If it is counted, then by HSE06's own states, at +2, +1, 0 and −1, (+2/+1) lies 0.32 eV below the conduction-band bottom. The energy of so spread an electron depends on the cell. At its one k-point, the perfect crystal's lowest empty level lies 0.36 eV above the conduction-band bottom, and the electron gains up to 0.16 eV by exchange with itself.", "Only its likeliest places were calculated, so a lower one may have been missed. At a charge of +2 it has pushed one Ca so far that it may have taken that atom's site, and left that atom as the interstitial. The two may then cost less apart. Only the nearest neighbours are listed, so longer bonds may be left out.", "A shallow level's depth isn't the hybrid's own, since the model takes its mass and permittivity from the study in r²SCAN. HSE06 often makes so wide a gap too narrow, by a few tenths of an eV or, in the widest, by over 2 eV, so levels may lie further from one edge or both than is given, and one just inside the true gap may be missed."], "on_the_method": {"known_error": "This sort of defect wasn't checked systematically, but donors' levels deeper than 0.1 eV were 0.3 eV from measured ones on average, and anion vacancies' 0.5 eV."}}, "run_times": {"this_property": ["Our DFT code, r²SCAN single point (6 atoms, 144 k-points): 4 s on 4 vCPUs (AMD EPYC).", "Our DFT code, HSE06 single point with band energies (6 atoms, 81 k-points, bands at 1 k-point): 15 s on 16 vCPUs (AMD EPYC).", "Our DFT code, r²SCAN single point with band energies (6 atoms, 243 k-points, bands at 4 k-points): 5 s on 4 vCPUs (AMD EPYC).", "Our DFT code, r²SCAN DFPT Γ-point phonons, permittivity and Born charges with their ground state (6 atoms, 144 k-points, further k-points of its own for the field's response): 31 s on 4 vCPUs (AMD EPYC).", "pydefect, finite-size charge corrections, 17 runs: 2 to 3 s each on 4 vCPUs (AMD EPYC), summing to 36 s.", "Its runs, timed or not, include those on the perfect crystal, and the semilocal search for the defect's structures."]}}